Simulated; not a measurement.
{"formula": "Au2SeS", "space_group": "Cm", "property": "one free layer's structure and bands, and the energy to peel it off the crystal", "method": {"name": "r²SCAN+rVV10, with HSE06 for the gap that is marked so", "program": "dft", "known_error": "In our tests its exfoliation energies lay within the wide scatter of measurements for three crystals and 35% under the one measurement for a fourth, the gaps of 11 monolayers were on average a fifth narrower than tunnelling spectra give on a substrate (which itself narrows them), and the ionisation energies of three dichalcogenides were within 0.15 eV of the usual values on a substrate, so that with the narrow gaps their affinities came out 0.4 to 0.6 eV too large, while wide-gap BN's ionisation energy was 1.5 eV too small. Those tests were all without HSE06."}, "notes": ["Energies are for each Å² that the layer has in the crystal.", "A layer's two faces differ, and the crystal's layers all point one way, so the free layer's energy includes that of the field across it, which the crystal lacks.", "X lies along the layer's a, and Y along its b.", "Here k is in the reciprocal vectors of the layer's cell.", "The layer is polar, so its ionisation energies and affinities are for its lower face and then its upper one, by the heights in its structure.", "The layer's other figures leave out spin–orbit coupling.", "The layer was relaxed with about 14 Å of vacuum between its images, keeping its symmetry, and wasn't tested for distortions or unstable vibrations. Its cell is converged to about 0.3% by its stress, with any steps made between relaxations in fixed cells.", "The space group and the ground state are the bulk crystal's, as are the sizes of the errors in the later notes, though their warnings about the method hold for the layer too."], "caution": "Some of these results are doubtful; see the notes after them.", "values": {"exfoliation_energy_meV_per_Å2": 26.4, "exfoliation_energy_meV_per_atom": 148, "layer_band_gap_eV": 1.53, "layer_gap_is_direct": false, "layer_least_direct_gap_eV": 1.88, "layer_valence_top_at": "a point near k = (0.06, 0.5)", "layer_conduction_bottom_at": "a point 0.6 of the way from Γ to X", "layer_band_gap_hse06_eV": 2.05, "layer_band_gap_with_spin_orbit_eV": 1.29, "layer_ionisation_energy_eV": [6.46, 6.04], "layer_electron_affinity_eV": [4.93, 4.51], "layer_step_in_vacuum_level_eV": 0.42, "layer_magnetic_order": "none", "layer_thickness_between_outermost_nuclei_Å": 2.6, "layer_strain_when_freed_percent": {"least": -4.9, "greatest": -0.9}, "layer_spacing_in_the_crystal_Å": 4.0, "shortest_contact_between_layers_Å": 3.42}, "structure": {"free_layer": {"layer_group_in_its_standard_setting": "pm11", "cell": {"a": 3.559, "b": 5.953, "gamma": 90.0}, "columns": ["element", "x", "y", "height_Å"], "atoms": [["Au", 0.5, 0.6718, -0.053], ["Au", 0.0, 0.1585, -0.04], ["Se", 0.0, 0.4942, 1.3], ["S", 0.0, 0.8366, -1.3]], "relaxed_in": "r²SCAN+rVV10"}, "bulk_crystal": {"cell": {"a": 8.284, "b": 3.59, "c": 6.262, "beta": 104.91}, "sites": [["Au", "2a", 0, 0, 0], ["Au", "2a", 0.4996, 0, 0.4857], ["Se", "2a", 0.1581, 0, 0.7236], ["S", "2a", 0.8529, 0, 0.2667]], "relaxed_in": "r²SCAN+rVV10", "starting_structure": "a calculated one from the Open Quantum Materials Database"}}, "ground_state": {"method": "r²SCAN+rVV10", "program": "dft", "energy_above_hull_meV_per_atom": 4, "magnetic_order": "none"}, "notes_on_the_results": {"notes": ["Where the edges lie is less sure than the gap, since other valleys may come close.", "In HSE06, by the DFT code, at the same positions and without spin–orbit coupling or a dipole correction, the layer's gap is 2.05 eV, indirect by 0.38 eV. The crystal's gap in HSE06 is 0.57 eV.", "In the DFT code's r²SCAN+rVV10, with no dipole correction, the layer's gap is 1.29 eV with spin–orbit coupling and 1.54 eV without.", "The shortest contact between the crystal's layers is Au–Se, which may be partly a chemical bond, unlike those in the van der Waals crystals of our tests.", "The remaining notes are on the crystal's structure and ground state.", "In r²SCAN+rVV10, a gap as narrow as this crystal's is often half the real one, or less."]}, "run_times": {"this_property": ["r²SCAN+rVV10 single point, 6 runs (4 atoms): from 12 s to 28 s (both of those: 405 k-points) on 4 vCPUs (AMD EPYC), summing to 1.8 min.", "r²SCAN+rVV10 relaxation in a fixed cell, 6 runs (4 atoms, 45 k-points, cell with vacuum): from 19 s (4 steps) to 30 s (5 steps) on 4 vCPUs (AMD EPYC), summing to 2.4 min.", "r²SCAN+rVV10 single point with band energies, 6 runs (4 atoms, 28 k-points, cell with vacuum): from 18 s (bands at 45 k-points) to 44 s (bands at 64 k-points) on 4 vCPUs (AMD EPYC), summing to 3.4 min.", "HSE06 single point with band energies, 2 runs (4 atoms): 26 s (30 k-points, bands at 4 k-points) and 38 s (192 k-points, bands at 7 k-points) on 16 vCPUs.", "r²SCAN+rVV10+SOC single point with band energies, 2 runs (4 atoms, 18 k-points): 14 s (with a search for the band edges over many further k-points) and 15 s (bands at 16 k-points) on 16 vCPUs (AMD EPYC).", "Together these used 55 vCPU-minutes."]}}